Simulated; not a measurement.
{"formula": "ZnGa2S4", "space_group": "P-42m", "property": "point defect", "of": {"defect": "S on Ga's site"}, "method": {"name": "r²SCAN supercell at one k-point, searched from several starting structures in PBEsol, corrected for its size, and set against HSE06's band edges", "program": "VASP 6.6.1, with our DFT code for the band edges and the permittivity, and pydefect 0.10.1 for the correction"}, "notes": ["Charges from +3 to −3 were calculated, in a supercell of 56 atoms whose images lie 10.8 Å apart. There, at one mean-value k-point, away from Γ, VASP relaxed 28 defect structures with PBEsol, and then, with r²SCAN, the best at each charge that the defect held. A relaxation stops, often at its first step in the second functional, once it is predicted to gain under 4 meV more in the first or 8 meV in the second, and that gain is counted. One that runs out of steps may have up to 50 meV left. The size correction (after Kumagai and Oba) uses a static permittivity of 8.5 to 9.1 by axis.", "The remaining notes are on the crystal's structure and ground state.", "A real form can lie above another if it is made at high pressure or temperature. DFT can also misrank two forms, as r²SCAN puts rutile above anatase, and hcp Co above bcc.", "The gap in r²SCAN is typically 20 to 30% too narrow, by our tests."], "caution": "The crystal's structure or ground state is in some doubt; see the notes after the results.", "values": {"host_band_gap_eV": 3.17, "stable_charges": [3, 2, 1, 0, -1, -3], "transition_levels": [{"charges": "+3/+2", "above_valence_band_eV": 0.29, "below_conduction_band_eV": 2.88}, {"charges": "+2/+1", "above_valence_band_eV": 0.58, "below_conduction_band_eV": 2.59}, {"charges": "+1/0", "above_valence_band_eV": 0.93, "below_conduction_band_eV": 2.24}, {"charges": "0/-1", "above_valence_band_eV": 1.52, "below_conduction_band_eV": 1.66}, {"charges": "-1/-3", "above_valence_band_eV": 2.57, "below_conduction_band_eV": 0.61}], "formation_energy_with_fermi_level_at_valence_band_top_eV": {"+3": 0.82, "+2": 1.12, "+1": 1.7, "0": 2.63, "-1": 4.15, "-2": 6.9, "-3": 9.29}, "formation_energy_with_fermi_level_in_mid_gap_eV": 2.56, "growth_for_these_energies": {"favours_the_defect": "most", "chemical_potentials_from_elements_at_0_K_eV": {"S": 0.0, "Ga": -2.11}, "in_equilibrium_with": ["elemental S", "solid ZnS from the Materials Project"]}, "opposite_growth": {"chemical_potentials_from_elements_at_0_K_eV": {"S": -1.1, "Ga": -0.45}, "in_equilibrium_with": ["solid ZnS from the Materials Project", "solid GaS from the Materials Project"], "adds_to_formation_energy_eV": 2.76}, "unpaired_electrons": {"+3": 0, "+2": 1, "+1": null, "0": 1, "-1": 0, "-3": 0}, "capture_of_a_carrier": {"charge_before": 0, "captures": "electron", "zero_phonon_line_eV": 1.66, "relaxation_energy_eV": 0.51, "mean_phonon_energy_meV": 35, "huang_rhys_factor": 14.7, "classical_barrier_to_nonradiative_capture_eV": 0.65, "emission_peak_if_radiative_eV": 1.15, "emission_width_at_300_K_eV": 0.41}}, "structure": {"cell": {"a": 5.191, "c": 5.387}, "sites": [["Zn", "1a", 0, 0, 0], ["Ga", "2f", 0.5, 0, 0.5], ["S", "4n", 0.2621, 0.2621, 0.2453]], "relaxed_in": "r²SCAN", "starting_structure": "a calculated one from the Materials Project"}, "ground_state": {"method": "r²SCAN", "program": "our DFT code", "energy_above_hull_meV_per_atom": 9, "magnetic_order": "none"}, "notes_on_the_results": {"notes": ["Aligned by the mean electrostatic potential, HSE06's valence-band top lies 0.42 eV below r²SCAN's, and its conduction-band bottom 0.21 eV above r²SCAN's, whose gap is 2.55 eV with the supercell's settings. Unless it is said below, a deep level stays put while those edges move, so its depth changes by that edge's shift.", "The level (−1/−3) takes more than one electron at once (negative U), and there the charge −2 lies 0.18 eV higher.", "At a charge of +3, it has 3 S at 2.05 to 2.11 Å, where Ga had 4 S at 2.29 Å (of which 1 S is now 3.22 Å away), and lies 1.1 Å off the site, and one S atom has moved 1.5 Å towards the defect's site, and two S have formed a bond of 2.02 Å. At a charge of +2, with one unpaired electron and 89% of the atoms' spin on three S, it has 3 S at 2.04 to 2.32 Å, where Ga had 4 S at 2.29 Å (of which 1 S is now 3.17 Å away), and lies 1.0 Å off the site, and one S atom has moved 1.6 Å towards the defect's site, and two S have formed a bond of 2.05 Å. At a charge of +1, it has 4 S at 2.11 to 2.55 Å, where Ga had 4 S at 2.29 Å. At a charge of 0, with one unpaired electron and 80% of the atoms' spin on two S, it has 2 S at 2.13 to 2.25 Å, where Ga had 4 S at 2.29 Å (of which 2 S are now 2.60 to 2.91 Å away), and lies 0.5 Å off the site. At a charge of −1, it has 3 S at 2.13 to 2.55 Å, where Ga had 4 S at 2.29 Å (of which 1 S is now 3.31 Å away), and lies 0.8 Å off the site.", "At a charge of 0 the defect can capture an electron from the conduction-band bottom, which frees 1.66 eV. The atoms then move, by 2.5 amu^½ Å in mass-weighted distance, and give 0.51 eV to phonons, so the emission peaks at 1.15 eV. Of that relaxation, 0.11 eV is the correction for the cell's size, mostly for the ions' polarisation beyond it. The motion and its forces are only those within the cell. By the forces that set off that motion, the phonons' mean energy is 35 meV, and so the Huang–Rhys factor is 15. That makes the band 0.31 eV wide at half its height in the cold, and 0.41 eV at 300 K. The two states' parabolas cross 0.65 eV up, which is the classical barrier to capture without light. Any error in HSE06's gap passes into these energies. Stiff modes rule the phonons' mean energy, so the Huang–Rhys factor is a lower bound. In our tests in GaN, this method's emission peaks were 0.15 to 0.9 eV too low.", "The spin isn't settled, since with two unpaired electrons the charge of +1 lies only about 0.06 eV higher than with none. That near the valence-band top, and at so high a charge, (+3/+2) may not lie in the gap at all, given the error of the correction for the cell's size.", "With the Fermi level less than 0.08 eV below the conduction-band bottom its energy is below zero, so it would form until it had pushed the Fermi level back.", "The size correction reaches 1.7 eV, so the energy at a charge of +3 is less sure. The level (+3/+2) lies inside r²SCAN's own valence band, and would leave the gap if it moved with that edge to HSE06's. Its structure at a charge of −3 isn't described here, and may differ by bonds that are broken or made. Each charge's spin was chosen at a k-point that splits degenerate levels, and in PBEsol unless another came close there, so a higher one may be the true one. Only the nearest neighbours are listed, so longer bonds may be left out. HSE06 often makes so wide a gap too narrow, by a few tenths of an eV or, in the widest, by over 2 eV, so levels may lie further from one edge or both than is given, and one just inside the true gap may be missed. The edges' error also passes into the formation energies of charged states, and of those with a shallow or localised carrier.", "The remaining notes are on the crystal's structure and ground state.", "The crystal lies 9 meV per atom above another structure of this formula, one from the Materials Project in space group I-4."], "on_the_method": {"known_error": "This sort of defect wasn't checked systematically, but donors' levels deeper than 0.1 eV were 0.4 eV from measured ones on average, and anion vacancies' 0.6 eV; formation energies were 0.5 eV off for Schottky and Frenkel pairs, nearly all in halides, and a like calculation of neutral oxygen vacancies was 0.8 eV off."}}, "run_times": {"this_property": ["Our DFT code, r²SCAN single point (7 atoms, 54 k-points): 8 s on 4 vCPUs (Intel Xeon).", "Our DFT code, HSE06 single point with band energies, 2 runs (7 atoms, 54 k-points): 19 s (bands at 1 k-point) and 43 s (bands at 4 k-points) on 16 vCPUs (Intel Xeon).", "Our DFT code, r²SCAN single point with band energies (7 atoms, 128 k-points, bands at 4 k-points): 9 s on 4 vCPUs (Intel Xeon).", "Our DFT code, r²SCAN DFPT Γ-point phonons, permittivity and Born charges with their ground state (7 atoms, 96 k-points, further k-points of its own for the field's response): 44 s on 4 vCPUs (AMD EPYC 9R45).", "pydefect, finite-size charge corrections, 34 runs: 2 to 3 s each on 4 vCPUs, summing to 80 s.", "Its runs, timed or not, include those on the perfect crystal, and any on an element, but not those behind its hull of competing phases."]}}